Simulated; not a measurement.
{"formula": "CoTaSe4", "space_group": "Pmn2_1", "property": "band gap", "method": {"name": "HSE06, without phonons or spin–orbit coupling, but for the values that name the coupling", "program": "dft", "known_error": "In our tests on eight compounds of Cr, Fe, Co or Ni without moments, HSE06's gap was always wider than the measured one, by 0.5 to 2.3 eV, about as much as it lay above plain r²SCAN's."}, "notes": ["If this gap lies between the filled and the empty d levels of Co, HSE06 may overstate it, since in pyrite it sets such levels over 1 eV farther apart than GW does (Zhang and Jiang, 2021, Front. Chem. 9, 747972).", "The change that spin–orbit coupling makes to the gap is from HSE06 made self-consistent with it."], "caution": "Some of these results are doubtful; see the notes after them.", "structure": {"cell": {"a": 3.489, "b": 11.709, "c": 12.28}, "sites": [["Co", "2a", 0, 0.0311, 0], ["Co", "2a", 0, 0.2359, 0.4927], ["Ta", "2a", 0, 0.5553, 0.994], ["Ta", "2a", 0, 0.7598, 0.4994], ["Se", "2a", 0, 0.0587, 0.4008], ["Se", "2a", 0, 0.1774, 0.861], ["Se", "2a", 0, 0.3543, 0.1129], ["Se", "2a", 0, 0.3818, 0.632], ["Se", "2a", 0, 0.5588, 0.3818], ["Se", "2a", 0, 0.7097, 0.8627], ["Se", "2a", 0, 0.854, 0.0916], ["Se", "2a", 0, 0.9149, 0.6304]], "relaxed_in": "r²SCAN+rVV10", "starting_structure": "a guess, made by putting other elements into another crystal's structure, and relaxing or resizing it with learned potentials"}, "values": {"band_gap_eV": 0.11, "gap_type": "direct", "valence_top_at": "Γ", "conduction_bottom_at": "Γ", "least_direct_gap_eV": 0.11, "band_gap_with_spin_orbit_eV": 0.0}, "ground_state": {"method": "r²SCAN+rVV10", "program": "dft", "energy_above_hull_meV_per_atom": 0, "band_gap_eV": 0.0, "band_gap_with_spin_orbit_eV": 0.0, "magnetic_order": "none"}, "notes_on_the_results": {"notes": ["With the coupling, any gap is under 0.05 eV.", "The remaining notes are on the crystal's structure and ground state.", "The ground state's bands, in r²SCAN+rVV10, touch or overlap only slightly, and that functional can close a real gap."]}, "run_times": {"this_property": ["HSE06 single point with band energies, 6 runs (24 atoms): from 62 s (24 k-points, bands at 4 k-points) to 81 s (32 k-points, bands at 2 k-points) on 32 vCPUs, summing to 7.1 min.", "HSE06 single point with band energies, 3 runs (24 atoms, 10 k-points): from 52 s (bands at 4 k-points) to 63 s (bands at 5 k-points) on 16 vCPUs (AMD EPYC), summing to 3.0 min.", "HSE06 single point, 2 runs (24 atoms): 41 s (24 k-points) and 62 s (32 k-points) on 32 vCPUs.", "HSE06 single point (24 atoms, 10 k-points): 34 s on 16 vCPUs (AMD EPYC).", "HSE06+SOC single point with band energies (24 atoms, 24 k-points, bands at 1 k-point): 28 min on 8 vCPUs (AMD EPYC).", "Together these used 9.4 vCPU-hours."]}}